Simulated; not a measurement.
{"property": "core-level binding energies and their shifts (XPS)", "surface": "bare Ir(111)", "species": "What this step leaves on the surface.", "step": "Dissociative adsorption, on bare Ir(111): SiHMe₃ dissociates at its bond to H", "equation": "SiHMe₃ → SiMe₃* + H*", "notation": "A star marks what is bound to the surface. Me is methyl.", "molecules": ["SiHMe₃, trimethylsilane"], "structure_from": "r²SCAN+rVV10 in our DFT code relaxed it, after a search with a learned potential. In that functional the step's energy is -2.02 eV, where a negative one is downhill. That doesn't show that the step occurs, and the product may have lower forms.", "series": ["Core levels after a step on several surfaces: SiHMe₃ dissociates at its bond to H, changing the surface", "Core levels after a step on bare Ir(111): SiMe₃L dissociates at its bond to L, changing the ligand L", "Core levels after a step on bare Ir(111): a precursor of Si dissociates at its bond to H, changing the rest of the precursor"], "slab": "The slab was cut from the bulk crystal, with 4 atomic layers. The lowest 2 are held at the bulk's places. Here its cell has 64 Ir, Si, 10 H and 3 C in all, on 1.02 nm², which makes 0.98 of the added species per nm².", "definition": "A binding energy is the energy that takes one electron out of that atom's core shell, with the other electrons relaxed and the nuclei held, as in the main line of an X-ray photoelectron spectrum (XPS). It counts from the Fermi level. For a shift from a gas, the clean face's work function is added. A shift is this line less the other, so that a positive one is a higher binding energy. Its initial-state part is the change in the depth of the shell's Kohn–Sham level without a hole, and its final-state part is the rest, which is negative where the hole is better screened. Satellites, multiplets and vibrations are left out.", "method": "Plane-wave PAW DFT in VASP 6.6.1, in r²SCAN, RPBE and PBEsol, all on that one structure, with a cutoff of 450 eV, real-space projectors, Gaussian smearing of 0.15 eV, a shifted 3×3 mesh, and the Coulomb kernel cut off across the vacuum. The PAW files are Ir, Si_GW, H and C. Each energy is the difference of two self-consistent total energies, with and without the hole (ΔSCF). The hole is spherical and has no spin, and the rest of the core is frozen. The runs have no spin. The electron goes to the Fermi level. Our own classical correction, for a charge and its mirror image with the calculated dipole, takes out the repulsion of the hole's periodic images. Charges are Bader's, from critic2, and count the hole's own. They're only a rough guide to a shift, since a hole makes its atom's basin swell, and the border between two atoms of one element moves easily. So a species' gain of Bader electrons overstates what the hole draws from the slab, most of all where its atom is bonded to the surface. A bond here is a distance within about 0.4 Å of the sum of two covalent radii. For H that is 0.3 Å, so a line's fragment may be named without an H that bridges to the surface.", "scale": "The calculation gives only differences, so each functional is made to match one measured line of each element, which no shift depends on: Si 2p3/2 at 107.1 eV in SiH4 gas (our estimate from the 107.3 eV that Ozaki et al., 2016 give for Si 2p, which we take for the doublet's centre); C 1s at 290.84 eV in CH4 gas (as given by Wang and Chong, 2025); Ir 4f7/2 at 60.8 eV from the Fermi level in iridium (as given by the X-Ray Data Booklet).", "known_errors": "Our lab check was on faces of metals, clean and with atoms or small molecules. r²SCAN missed 19 measured shifts of the substrate's own top atoms by 0.07 eV on average, or 20% of their mean size (RPBE by 0.06 eV and PBEsol by 0.06 eV), and by 0.1 at most, and had the right sign in 15 of the 15 of 0.2 eV or more. It missed 34 binding energies by 0.20 eV on average, or 0.05% (RPBE by 0.26 eV and PBEsol by 0.27 eV), and by 0.7 at most. In a change of those from one species or surface to another it missed by 0.29 eV, or 23% of the changes' mean size. That met our own marks. It had no case like this one, with such a species on this sort of substrate, so these values' errors may be larger. On the molecules by which we chose the PAW files, r²SCAN's shifts differed on average from those of all-electron PySCF, whose whole core relaxes, by 0.18 eV for Si (7%; 6 molecules; 0.11 eV in the final-state part alone) and 0.05 eV for C (1%; 10 molecules; 0.03 eV in the final-state part alone). No all-electron calculation has tested the frozen core of Ir. In tests on Al, Cu or Ru, a line moved by 0.02 eV on average and 0.07 at most with the holes twice as far apart, at the same coverage (6 holes, in PBEsol); by 0.01 eV on average and 0.02 at most with a finer k-mesh (6 holes, in PBEsol); by 0.04 eV on average and 0.14 at most with a cutoff of 600 eV and exact projectors (6 holes, in r²SCAN). At the top of a tall species the holes' distance moved one by 0.11 eV. No thicker slab of a metal was tested. No shift of a surface species from a free molecule was checked against measurements, and such a one also has the error of the face's vacuum level. The lines are for this coverage, and include the field of the species in the other cells. In three PBEsol tests outside metals, a quarter of the coverage moved a line by 0.14 to 0.37 eV, or 14 to 27% of the species' change to the vacuum level. A line also depends on its structure: bonds 0.02 Å shorter moved one molecule's Hf 4f by 0.22 eV.", "substrate": {"about": "Its own lines are of a hole in a supercell of 64 atoms of the bulk crystal, at the slab's calculated lattice. The scales' crystals have lattices of their own, so even a pure metal's line can differ a little from the one that sets its scale.", "binding_energy_eV": {"Ir 4f7/2": {"r²SCAN": 60.81, "RPBE": 60.81, "PBEsol": 60.81}}, "clean_face's_work_function_eV": {"r²SCAN": 5.56, "RPBE": 5.35, "PBEsol": 5.64}, "work_function_with_the_species_in_r²SCAN_eV": 5.1}, "lines": [{"line": "Si 2p3/2", "atom": "Si1", "which_is": "Si in C3H9Si, bonded to 3 C, and to Ir of the surface", "atoms_like_it_with_itself": 1, "bond_lengths_ang": {"C": [1.88, 1.88, 1.88], "surface Ir": [2.42]}, "height_over_the_clean_face's_outermost_heavy_atom_ang": 2.5, "binding_energy_eV": {"r²SCAN": 98.8, "RPBE": 98.89, "PBEsol": 98.89}, "shifts": [{"from": "free SiHMe3's Si bonded to H and 3 C", "eV": {"r²SCAN": -1.6, "RPBE": -1.68, "PBEsol": -1.46}, "initial-state_part_in_r²SCAN_eV": 1.02, "final-state_part_in_r²SCAN_eV": -2.62}], "in_r²SCAN": {"bader_charge_without_and_with_the_hole_e": [2.54, 1.43], "species'_gain_of_bader_electrons_with_the_hole": 1.03, "correction_for_the_hole's_images_already_included_eV": -0.05}}, {"line": "C 1s", "atom": "C2", "which_is": "C in C3H9Si, bonded to 3 H and Si", "atoms_like_it_with_itself": 3, "bond_lengths_ang": {"H": [1.09, 1.09, 1.1], "Si": [1.88]}, "height_over_the_clean_face's_outermost_heavy_atom_ang": 3.3, "binding_energy_eV": {"r²SCAN": 282.86, "RPBE": 282.95, "PBEsol": 282.89}, "shifts": [{"from": "free SiHMe3's C bonded to 3 H and Si", "eV": {"r²SCAN": -1.5, "RPBE": -1.6, "PBEsol": -1.45}, "initial-state_part_in_r²SCAN_eV": 0.63, "final-state_part_in_r²SCAN_eV": -2.13}], "in_r²SCAN": {"bader_charge_without_and_with_the_hole_e": [-0.71, -1.39], "species'_gain_of_bader_electrons_with_the_hole": 0.5, "correction_for_the_hole's_images_already_included_eV": -0.11}}, {"line": "Ir 4f7/2", "atom": "Ir3", "which_is": "surface Ir bonded to 9 Ir, and to Si of the species", "atoms_like_it_with_itself": 1, "bond_lengths_ang": {"Ir": "2.70 to 2.78", "species Si": [2.42]}, "height_over_the_clean_face's_outermost_heavy_atom_ang": 0.1, "binding_energy_eV": {"r²SCAN": 60.33, "RPBE": 60.34, "PBEsol": 60.33}, "shifts": [{"from": "the substrate's own line", "eV": {"r²SCAN": -0.48, "RPBE": -0.47, "PBEsol": -0.48}, "initial-state_part_in_r²SCAN_eV": -0.64, "final-state_part_in_r²SCAN_eV": 0.16}], "in_r²SCAN": {"bader_charge_without_and_with_the_hole_e": [-0.53, -0.64], "correction_for_the_hole's_images_already_included_eV": 0.0}}, {"line": "Ir 4f7/2", "atom": "Ir4", "which_is": "surface Ir bonded to H and 9 Ir", "atoms_like_it_with_itself": 3, "bond_lengths_ang": {"H": [1.9], "Ir": "2.67 to 2.78"}, "height_over_the_clean_face's_outermost_heavy_atom_ang": 0.0, "binding_energy_eV": {"r²SCAN": 60.32, "RPBE": 60.33, "PBEsol": 60.34}, "shifts": [{"from": "the substrate's own line", "eV": {"r²SCAN": -0.49, "RPBE": -0.48, "PBEsol": -0.47}, "initial-state_part_in_r²SCAN_eV": -0.49, "final-state_part_in_r²SCAN_eV": 0.0}], "in_r²SCAN": {"bader_charge_without_and_with_the_hole_e": [-0.02, -0.17], "correction_for_the_hole's_images_already_included_eV": 0.0}}], "agreement_of_the_functionals": {"shifts_whose_sign_they_agree_on": 4, "shifts_whose_sign_they_disagree_on": 0, "their_mean_span": "0.10 eV, or 10% of the shifts' mean size"}, "clean_face's_top_atoms'_binding_energies_in_r²SCAN_eV": ["Ir bonded to 9 Ir, 0.0 Å deep: 60.34", "Ir bonded to 12 Ir, 2.2 Å deep: 60.96"], "structure": {"about": "In Å, with z along the outward normal. The atoms with lines are numbered, and the rest of the species and the slab's nearest atoms follow.", "cell_ang": [[10.844, 0.0, 0.0], [-5.422, 9.391, 0.0], [0.0, 0.0, 21.0]], "atoms": ["Si1 0.00 0.00 0.00", "C2 1.53 -0.82 0.72", "Ir3 0.01 -0.10 -2.42", "Ir4 1.40 -2.46 -2.51", "H 1.60 -1.88 0.45", "H 1.49 -0.75 1.81", "H 2.45 -0.34 0.38", "C -1.51 -0.87 0.72", "H -1.55 -1.92 0.45", "H -2.44 -0.40 0.38", "H -1.47 -0.80 1.81", "C -0.03 1.77 0.65", "H -0.91 2.32 0.32", "H -0.04 1.74 1.75", "H 0.85 2.34 0.34", "H 0.02 -3.29 -1.51", "Ir 2.71 -1.69 -4.71", "Ir 4.08 -2.47 -2.54", "Ir 2.73 -0.12 -2.54", "Ir 1.36 -4.03 -4.71", "Ir -1.35 2.23 -2.54", "Ir 0.01 -1.68 -4.70", "Ir 1.37 2.23 -2.54", "Ir 2.74 -4.83 -2.53", "Ir -2.71 -0.12 -2.54", "Ir -1.38 -2.46 -2.51", "Ir -1.34 0.65 -4.71", "Ir 1.35 0.65 -4.71", "Ir 0.01 -4.86 -2.51"]}, "run_times": ["the ground state of a slab in VASP, in PBEsol and then RPBE and then r²SCAN (78 atoms): 2,880 s on 16 vCPUs (AMD EPYC).", "a core hole of a slab in VASP, in PBEsol and then RPBE and then r²SCAN, 4 runs (78 atoms): 1,352 to 1,878 s each on 16 vCPUs (AMD EPYC, Intel Xeon)."]}